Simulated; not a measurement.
{"formula": "SrLaAsSe", "space_group": "R3m", "property": "point defect", "of": {"defect": "Mg on La's site"}, "method": {"name": "r²SCAN+rVV10 supercell at one k-point, searched from several starting structures in PBEsol, corrected for its size, and set against HSE06's band edges", "program": "VASP 6.6.1, with our DFT code for the band edges and the permittivity, and pydefect 0.10.1 for the correction", "known_error": "Twenty-four acceptors' levels were 0.26 eV from measured ones on average, and mostly too deep; formation energies were 0.5 eV off for Schottky and Frenkel pairs, nearly all in halides, and a like calculation of neutral oxygen vacancies was 0.8 eV off."}, "notes": ["Charges from +1 to −1 were calculated, in a supercell of 48 atoms whose images lie 11.7 Å apart. There, at one mean-value k-point, away from Γ, VASP relaxed eight defect structures with PBEsol, and then, with r²SCAN+rVV10, the best at each charge that the defect held. A relaxation stops, often at its first step in the second functional, once it is predicted to gain under 4 meV more in the first or 8 meV in the second, and that gain is counted. One that runs out of steps may have up to 50 meV left. The size correction (after Kumagai and Oba) uses a static permittivity of 14.8 to 19.6 by axis.", "Only the nearest neighbours are listed, so longer bonds may be left out.", "The remaining notes are on the crystal's structure and ground state.", "The gap in r²SCAN+rVV10 is typically 20 to 30% too narrow, by our tests."], "caution": "Some of these results are doubtful; see the notes after them.", "values": {"host_band_gap_eV": 1.36, "stable_charges": [0, -1], "transition_levels": [{"charges": "0/-1", "above_valence_band_eV": 0.03, "below_conduction_band_eV": 1.33, "kind": "shallow acceptor"}], "formation_energy_with_fermi_level_at_valence_band_top_eV": {"0": 1.75, "-1": 1.78}, "formation_energy_with_fermi_level_in_mid_gap_eV": 1.1, "growth_for_these_energies": {"favours_the_defect": "most", "chemical_potentials_from_elements_at_0_K_eV": {"Mg": -1.31, "La": -3.58}, "in_equilibrium_with": ["the phases into which the crystal would decompose, in its place", "solid LaAs from the Materials Project", "solid SrSe from the Materials Project", "solid LaAsSe (structure by analogy)", "solid SrMg₂As₂ from the Materials Project"]}}, "structure": {"cell": {"a": 4.402, "c": 21.583}, "sites": [["Sr", "3a", 0, 0, 0], ["La", "3a", 0, 0, 0.4933], ["As", "3a", 0, 0, 0.753], ["Se", "3a", 0, 0, 0.2456]], "relaxed_in": "r²SCAN+rVV10", "starting_structure": "a calculated one from the Alexandria database"}, "ground_state": {"method": "r²SCAN+rVV10", "program": "our DFT code", "energy_above_hull_meV_per_atom": 65, "magnetic_order": "none"}, "notes_on_the_results": {"notes": ["Aligned by the mean electrostatic potential, HSE06's valence-band top lies 0.18 eV below r²SCAN+rVV10's, and its conduction-band bottom 0.08 eV above r²SCAN+rVV10's, whose gap is 1.10 eV with the supercell's settings. Unless it is said below, a deep level stays put while those edges move, so its depth changes by that edge's shift.", "The level (0/−1) is shallow: no deeper state of its hole was found by a search that began in PBEsol, and a hydrogen-like model with a calculated band mass of 0.79 free-electron masses binds it by roughly 0.034 eV.", "At a charge of −1, it has 3 As at 2.70 Å, where La had 3 As at 3.00 Å and 3 Se at 3.14 Å (of which 3 Se are now 3.55 to 3.58 Å away), and lies 0.6 Å off the site.", "These energies put the crystal 65 meV per atom above its competing phases of other formulas, so it is taken as level with them, which narrows the chemical potentials' range or fixes them.", "Much of the conduction-band bottom lies on La, whose 4f levels r²SCAN+rVV10 misplaces, so the defect's levels are less sure than usual.", "No growth is in equilibrium with so unstable a crystal. Its own atoms' chemical potentials are on average 0.07 eV higher than those that are used, and one element's may be many times that, which would shift the formation energies, but not the levels."]}, "run_times": {"this_property": ["Our DFT code, r²SCAN single point, 2 runs (4 atoms): 5 s (108 k-points) and 9 s (338 k-points) on 4 vCPUs (AMD EPYC).", "Our DFT code, r²SCAN single point with band energies, 3 runs (4 atoms): from 5 s (108 k-points, bands at 8 k-points) to 11 s (108 k-points, bands at 69 k-points) on 4 vCPUs (AMD EPYC), summing to 24 s.", "Our DFT code, HSE06 single point (4 atoms, 108 k-points): 16 s on 16 vCPUs (AMD EPYC).", "Our DFT code, r²SCAN DFPT Γ-point phonons, permittivity and Born charges with their ground state (4 atoms, 196 k-points, further k-points of its own for the field's response): 23 s on 16 vCPUs (AMD EPYC).", "pydefect, finite-size charge corrections, 7 runs: 2 to 3 s each on 4 vCPUs, summing to 18 s.", "Its runs, timed or not, include those on the perfect crystal, and any on an element, but not those behind its hull of competing phases."]}}